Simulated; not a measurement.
{"series": "C between the atoms in different crystals, at a charge of +1, as a scatterer of heat", "what_changes": "the host, in order of its own conductivity", "about": "These values are gathered from the members' own records, and the series may have further members that aren't given here. A pair of members is compared in the methods that have both. The methods disagree on it if two put it in opposite orders, each by more than any stated margin, and it's otherwise too close to tell if one is within that margin. Signs are counted likewise. A percentage is null where the mean size is within the margin. Agreement between methods doesn't show that they're right.", "quantities": [{"quantity": "the thermal resistivity that 1e20 defects per cm³ add at 300 K, in m K/kW", "methods_and_checks": ["Each value is from VASP's force constants in that method, our T-matrix for one defect, and phono3py's Boltzmann equation, with our own sum over the three lowest branches. HSE06 and PBEsol take part of their force constants from r²SCAN, so the three aren't independent. Scattering by free carriers is left out, and for dopants that give them the measured added resistivity is typically four times r²SCAN's. For other impurities r²SCAN's is typically off by a factor of 1.6, either way. Both missed our pass mark of 1.5. Defects nearly always lower the conductivity, so the tally of signs says little here."], "members": [{"member": "ZnO", "note": "It's rough in every method, for a reason that its own record gives.", "r²SCAN": 13.2, "HSE06": 11.3, "PBEsol": 13.9}, {"member": "Ge", "note": "It's rough in every method, for a reason that its own record gives.", "r²SCAN": 13.7, "HSE06": 13.1, "PBEsol": 18.2}, {"member": "GaP", "r²SCAN": 18.2, "HSE06": 17.3, "PBEsol": 19.8}, {"member": "ordered SiGe", "r²SCAN": 13.3, "HSE06": 12.8, "PBEsol": 16.4}, {"member": "Si", "r²SCAN": 7.5, "HSE06": 7.62, "PBEsol": 10.3}, {"member": "BP", "r²SCAN": 3.34, "HSE06": 3.43, "PBEsol": 3.93}, {"member": "cubic BN", "r²SCAN": 1.52, "HSE06": 1.47, "PBEsol": 1.63}, {"member": "BAs", "r²SCAN": 6.02, "HSE06": 5.86, "PBEsol": 6.27}], "agreement": {"all methods": {"on_each_member's_sign": {"agree": 8, "disagree": 0}, "on_each_pair's_order": {"agree": 28, "disagree": 0}}, "HSE06 against r²SCAN": {"on_each_member's_sign": {"agree": 8, "disagree": 0}, "on_each_pair's_order": {"agree": 28, "disagree": 0}, "mean_difference": -0.487, "mean_absolute_difference_as_percent_of_the_mean_size": 5.6, "mean_absolute_difference_in_changes_between_members_as_percent_of_their_mean_size": 10.7}, "PBEsol against r²SCAN": {"on_each_member's_sign": {"agree": 8, "disagree": 0}, "on_each_pair's_order": {"agree": 28, "disagree": 0}, "mean_difference": 1.71, "mean_absolute_difference_as_percent_of_the_mean_size": 17.8, "mean_absolute_difference_in_changes_between_members_as_percent_of_their_mean_size": 26.8}}}, {"quantity": "the fall in the conductivity, as a mean over directions, at 300 K with 1e20 defects per cm³, in per cent", "methods_and_checks": ["Each value is from VASP's force constants in that method, our T-matrix for one defect, and phono3py's Boltzmann equation, with our own sum over the three lowest branches. HSE06 and PBEsol take part of their force constants from r²SCAN, so the three aren't independent. Scattering by free carriers is left out, and for dopants that give them the measured added resistivity is typically four times r²SCAN's. For other impurities r²SCAN's is typically off by a factor of 1.6, either way. Both missed our pass mark of 1.5. Defects nearly always lower the conductivity, so the tally of signs says little here."], "members": [{"member": "ZnO", "note": "It's rough in every method, for a reason that its own record gives.", "r²SCAN": 37.6, "HSE06": 36.8, "PBEsol": 38.0}, {"member": "Ge", "note": "It's rough in every method, for a reason that its own record gives.", "r²SCAN": 44.3, "HSE06": 45.4, "PBEsol": 46.8}, {"member": "GaP", "r²SCAN": 65.2, "HSE06": 66.1, "PBEsol": 66.0}, {"member": "ordered SiGe", "r²SCAN": 62.9, "HSE06": 63.1, "PBEsol": 63.7}, {"member": "Si", "r²SCAN": 54.4, "HSE06": 56.1, "PBEsol": 56.8}, {"member": "BP", "r²SCAN": 60.1, "HSE06": 63.7, "PBEsol": 65.1}, {"member": "cubic BN", "r²SCAN": 54.4, "HSE06": 56.4, "PBEsol": 57.9}, {"member": "BAs", "r²SCAN": 89.7, "HSE06": 90.5, "PBEsol": 88.7}], "agreement": {"margin": 1.0, "all methods": {"on_each_member's_sign": {"agree": 8, "disagree": 0}, "on_each_pair's_order": {"agree": 25, "disagree": 1, "too_close_to_tell": 2}}, "HSE06 against r²SCAN": {"on_each_member's_sign": {"agree": 8, "disagree": 0}, "on_each_pair's_order": {"agree": 26, "disagree": 0, "too_close_to_tell": 2}, "mean_difference": 1.19, "mean_absolute_difference_as_percent_of_the_mean_size": 2.4, "mean_absolute_difference_in_changes_between_members_as_percent_of_their_mean_size": 8.5}, "PBEsol against r²SCAN": {"on_each_member's_sign": {"agree": 8, "disagree": 0}, "on_each_pair's_order": {"agree": 25, "disagree": 1, "too_close_to_tell": 2}, "mean_difference": 1.8, "mean_absolute_difference_as_percent_of_the_mean_size": 3.5, "mean_absolute_difference_in_changes_between_members_as_percent_of_their_mean_size": 12.8}}}]}